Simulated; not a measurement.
{"formula": "Ba2InGaN", "space_group": "P2_1/m", "property": "Bader charges", "method": {"name": "r²SCAN+rVV10, with Bader's analysis of the density", "program": "our DFT code", "known_error": "In our tests on over 100 crystals, our DFT code's and VASP's mean charges of an element differed by 0.01 e in the median, and by about 0.3 e at most, in perchlorates, where our DFT code's match a calculation with all the electrons."}, "notes": ["A Bader charge is not an oxidation state: in a salt it's usually smaller, and in an alloy it also counts how the atoms share the space.", "Our own script averages the atoms' charges, and gives any maximum of the density on a bond between two like atoms of a non-metal or metalloid to those atoms.", "Electrons between the atoms, as in an electride, count as an atom's unless the density has a maximum there."], "structure": {"cell": {"a": 7.656, "b": 4.179, "c": 9.708, "beta": 108.97}, "sites": [["Ba", "2e", 0.1888, 0.25, 0.3719], ["Ba", "2e", 0.1946, 0.25, 0.9631], ["In", "2e", 0.671, 0.25, 0.2997], ["Ga", "2e", 0.5643, 0.25, 0.7666], ["N", "2e", 0.8239, 0.25, 0.8345]], "relaxed_in": "r²SCAN+rVV10", "starting_structure": "a calculated one from the Alexandria database"}, "values": {"mean_charges_e": {"Ba": 1.28, "In": -0.82, "Ga": -0.04, "N": -1.7}, "mean_basin_volumes_Å3": {"Ba": 29.7, "In": 43.4, "Ga": 24.9, "N": 19.0}}, "ground_state": {"method": "r²SCAN+rVV10", "program": "our DFT code", "energy_above_hull_meV_per_atom": 46, "magnetic_order": "none"}, "run_times": {"this_property": ["Our DFT code, r²SCAN+rVV10 single point with Bader charges (10 atoms, 300 k-points): 20 s on 16 vCPUs (Intel Xeon)."]}}